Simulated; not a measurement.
{"formula": "MnInGaS4", "space_group": "R3m", "property": "phonon spectrum", "method": {"name": "harmonic phonons by finite displacements in r²SCAN+rVV10", "program": "Our DFT code for the forces and phonopy 4.13 for the interpolation, with our own scripts for the force constants and sums", "known_error": "In our tests of r²SCAN, 11 of 136 crystals with a measured structure had an imaginary mode, and in 7 crystals whose lowest mode was at 20i to 73i cm⁻¹, VASP's lay within 9 cm⁻¹ of it."}, "notes": ["The force constants are from frozen waves at 6 distinct wavevectors, on a superlattice that is at least 7 Å across. The softest waves were calculated again with more k-points.", "Its magnetic state has less symmetry than its space group, as has any distortion that comes with it, which can split modes, and where it makes two kinds of one named point, the softer is listed.", "The electrons are smeared by 0.15 eV, which weakens any anomaly that comes from the Fermi surface.", "r²SCAN can invent an imaginary mode in a magnetic metal: in our test it gave a stable ferromagnet (hcp Co) a large one, in two programs.", "The k-points can move a metal's low modes far: in our tests a denser mesh raised one by half in one metal, and made a large imaginary one real in another.", "Wavevectors q are in the reciprocal axes of the conventional cell.", "The remaining notes are on the crystal's structure and ground state.", "A non-collinear magnetic order, of which none was calculated, may be lower.", "r²SCAN+rVV10 can give a metal moments that are too large, or that the real one lacks, and can choose the wrong order."], "caution": "Some of these results are doubtful; see the notes after them.", "structure": {"cell": {"a": 3.801, "c": 36.214}, "sites": [["Mn", "3a", 0, 0, 0], ["In", "3a", 0, 0, 0.228], ["Ga", "3a", 0, 0, 0.4564], ["S", "3a", 0, 0, 0.1001], ["S", "3a", 0, 0, 0.3543], ["S", "3a", 0, 0, 0.5191], ["S", "3a", 0, 0, 0.9311]], "relaxed_in": "r²SCAN+rVV10", "starting_structure": "a calculated one from the Open Quantum Materials Database"}, "values": {"has_imaginary_modes": null, "highest_frequency_cm-1": 384, "optical_frequencies_at_gamma_cm-1": [45, 46, 49, 50, 112, 150, 169, 170, 209, 230, 232, 264, 296, 296, 306, 327, 348, 382], "frequencies_at_zone_boundary_cm-1": {"q = (0, 0, 3/2)": [21, 22, 34, 34, 40, 54, 54, 95, 159, 169, 170, 214, 230, 232, 262, 295, 296, 307, 327, 346, 384], "q = (1/2, 0, 1/2)": [53, 69, 74, 87, 96, 96, 113, 142, 183, 190, 249, 255, 258, 267, 290, 294, 300, 319, 322, 331, 356], "q = (0, 1/2, 1)": [56, 70, 74, 84, 96, 96, 115, 144, 179, 189, 249, 254, 259, 268, 288, 294, 300, 318, 324, 352, 356]}, "dispersion_cm-1": {"(ζ, 0, 0)": {"ζ = 0": [0, 0, 0, 45, 46, 49, 50, 112, 150, 169, 170, 209, 230, 232, 264, 296, 296, 306, 327, 348, 382], "ζ = 3/8*": [51, 62, 70, 78, 90, 102, 118, 139, 172, 188, 241, 245, 251, 262, 282, 294, 299, 319, 328, 331, 360], "ζ = 3/4*": [38, 48, 58, 74, 77, 93, 118, 128, 148, 182, 216, 225, 242, 256, 267, 295, 297, 313, 329, 339, 369], "ζ = 9/8*": [31, 31, 44, 47, 60, 65, 84, 105, 150, 174, 187, 214, 234, 243, 261, 295, 301, 304, 328, 344, 380], "ζ = 3/2": [57, 69, 73, 84, 95, 96, 115, 145, 180, 190, 250, 255, 258, 267, 290, 294, 300, 319, 323, 331, 356]}, "(ζ, ζ, 0)": {"ζ = 0": [0, 0, 0, 45, 46, 49, 50, 112, 150, 169, 170, 209, 230, 232, 264, 296, 296, 306, 327, 348, 382], "ζ = 1/6*": [39, 61, 71, 76, 89, 92, 118, 140, 144, 192, 220, 229, 247, 259, 270, 296, 298, 312, 329, 342, 366], "ζ = 1/4*": [37, 72, 85, 94, 101, 111, 134, 146, 158, 210, 237, 252, 257, 265, 280, 298, 303, 314, 321, 345, 355], "ζ = 1/3*": [27, 68, 83, 96, 110, 123, 148, 152, 161, 226, 232, 258, 261, 273, 277, 300, 308, 309, 315, 350, 353], "ζ = 1/2": [56, 70, 74, 84, 96, 96, 115, 144, 179, 189, 249, 254, 259, 268, 288, 294, 300, 318, 324, 352, 356]}, "(0, 0, ζ)": {"ζ = 0": [0, 0, 0, 45, 46, 49, 50, 112, 150, 169, 170, 209, 230, 232, 264, 296, 296, 306, 327, 348, 382], "ζ = 3/8*": [7, 7, 14, 43, 44, 51, 51, 109, 152, 169, 170, 210, 230, 232, 264, 295, 296, 306, 327, 347, 383], "ζ = 3/4*": [13, 13, 27, 40, 40, 52, 53, 103, 155, 169, 170, 211, 230, 232, 263, 295, 296, 307, 327, 347, 383], "ζ = 9/8*": [19, 19, 36, 36, 36, 53, 54, 97, 158, 169, 170, 213, 230, 232, 262, 295, 296, 307, 327, 346, 384], "ζ = 3/2": [21, 22, 34, 34, 40, 54, 54, 95, 159, 169, 170, 214, 230, 232, 262, 295, 296, 307, 327, 346, 384]}}, "density_of_states": {"bin_width_cm-1": 20, "percent_of_modes": [1, 2, 4, 9, 10, 5, 4, 5, 3, 3, 3, 4, 10, 6, 9, 8, 5, 6, 2, 0], "percent_imaginary": 0.6}, "mean_frequency_cm-1": null, "zero_point_energy_meV_per_atom": null, "vibrational_entropy_J_per_K_mol_atoms": null, "isochoric_heat_capacity_J_per_K_mol_atoms": null}, "ground_state": {"method": "r²SCAN+rVV10", "program": "our DFT code", "energy_above_hull_meV_per_atom": 89, "magnetic_order": "antiferromagnetic"}, "notes_on_the_results": {"notes": ["It isn't settled whether any mode is imaginary. Although no mode is imaginary at the wavevectors that were calculated, the interpolation makes 0.6% of the modes between them imaginary, down to 28i cm⁻¹. Calculated directly at q = (1/6, 1/6, 3/2), where it gave 28i, the lowest mode is 45 cm⁻¹. The interpolation dips at q = (0, 1/8, 1/4) too, where there is no direct result.", "The zone's boundary is listed only where a wave doubles the cell. The softest mode there has 47% of its kinetic energy on In, 33% on S and 15% on Ga, and moves the atoms mostly perpendicular to c.", "The sums over the modes don't count as values, since they need every mode to be real, which is in doubt. With every imaginary mode, which is 0.6% of all, taken as a real one of the same size, the sums over the zone give a mean frequency of 202 cm⁻¹, a zero-point energy of 37.5 meV per atom, and at 298 K an entropy of 31.7 and a heat capacity of 22.7 J/(K·mol of atoms).", "It's calculated as a metal, without LO–TO splitting, so if the real crystal has a gap, the top of each band of modes may be too low.", "The forces are those of its calculated antiferromagnetic order at 0 K.", "The dispersion's lines are in the reciprocal axes of the conventional cell, and run from Γ up to the wave that doubles the primitive cell. A point with * is interpolated, which is least sure for the lowest branches, and can make a real mode imaginary. On a superlattice under 10 Å across, a low mode with * can be off by half or more, as one was in our test of HfVGe. The moments make some equivalent directions unlike. Each line is only one of those, and its indices don't say which. Here the interpolation may well make the lowest modes too soft.", "The remaining notes are on the crystal's structure and ground state.", "In its magnetic order, a distortion strains the crystal by up to 0.3% and shifts atoms by up to 0.02 Å, which is averaged out in the structure that is given.", "The ground state's bands, in r²SCAN+rVV10, touch or overlap only slightly, and that functional can close a real gap."]}, "run_times": {"this_property": ["Our DFT code, r²SCAN+rVV10 single point, 140 runs (spin-polarised): from 33 s (14 atoms, 320 k-points) to 7.3 min (84 atoms, 48 k-points) on 16 vCPUs, summing to 6.3 h.", "phonopy, phonon spectrum and thermal properties from given force constants (7 atoms): 2 s on 4 vCPUs (AMD EPYC).", "phonopy, phonon density of states from given force constants (7 atoms): 2 s on 4 vCPUs (AMD EPYC).", "phonopy, phonon dispersion from given force constants (7 atoms): 2 s on 4 vCPUs (AMD EPYC).", "Together these used 101 vCPU-hours."]}}